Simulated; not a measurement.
{"formula": "Cd0.371Mg0.629Se", "space_group": "F-43m", "property": "random alloy", "of": {"alloy": "Cd1-xMgxSe", "x": 0.629}, "method": {"name": "r²SCAN+rVV10 on a special quasirandom cell of 70 atoms, at 0 K and without the entropy of mixing; the gap is HSE06's without spin–orbit coupling, self-consistent on one k-point, plus what a dense mesh adds in the end members, and with degenerate band edges averaged", "program": "The DFT code, and icet 4.0 for the arrangement", "known_error": "In our tests on 14 alloys of tetrahedral semiconductors, the gap (with spin–orbit coupling, where that was calculated) was on average 0.2 eV narrower than the measured one (mostly at low temperature); outside the nitrides the bowing was on average 0.1 eV off, and usually too small; and six alloys' interaction parameters lay on average 0.03 eV from those fitted to phase diagrams, usually above."}, "notes": ["The gap with spin–orbit coupling is HSE06's, less the 0.12 eV that the coupling takes from the end members' gaps in r²SCAN+rVV10, in proportion.", "The distances are means over each shared site's 4 nearest atoms.", "The formation energy is relative to hcp Mg, hcp Cd and trigonal Se.", "Our list of phases has no other structure of this formula, so none was compared."], "structure": {"cell": {"a": 5.99}, "sites": [[{"Cd": 0.371, "Mg": 0.629}, "4a", 0, 0, 0], ["Se", "4c", 0.25, 0.25, 0.25]], "relaxed_in": "r²SCAN+rVV10", "starting_structure": "one between the relaxed CdSe and MgSe, both begun in the structure of CdSe, which is a calculated one from the Materials Project"}, "values": {"band_gap_eV": 2.74, "band_gap_with_spin_orbit_eV": 2.62, "gap_type": "direct", "valence_top_at": "Γ", "conduction_bottom_at": "Γ", "bowing_at_this_x_eV": 0.54, "end_members_gaps_in_this_structure_eV": {"CdSe": 1.52, "MgSe": 3.67}, "mixing_energy_meV_per_atom": 1.5, "interaction_parameter_eV_per_shared_site": 0.013, "formation_energy_eV_per_atom": -1.179, "density_g_per_cm3": 4.2, "volume_Å3_per_atom": 26.87, "volume_above_vegards_law_percent": -0.1, "mean_nearest_neighbour_distances_Å": {"Cd–Se": 2.64, "Mg–Se": 2.57}}, "ground_state": {"method": "r²SCAN+rVV10", "program": "dft", "energy_above_hull_meV_per_atom": 16}, "notes_on_the_results": {"notes": ["Among measured and predicted phases the hull is of MgSe (Fm-3m) and CdSe (P6_3mc), and lies 14 meV per atom below the end members in this structure, from which the mixing energy is taken.", "The structure is the supercell's average, in CdSe's symmetry, and the atoms lie up to 0.11 Å from its sites. A learned potential took the relaxation's first steps, and DFT finished it."]}, "run_times": {"this_property": ["r²SCAN+rVV10 single point, 6 runs (2 atoms): from 3 s (9×9×9 k-mesh) to 6 s (280 k-points) on 4 vCPUs, summing to 28 s.", "r²SCAN+rVV10 relaxation, 2 runs (2 atoms, 4 steps): 5 s (7×7×7 k-mesh) and 5 s (6×6×6 k-mesh) on 4 vCPUs.", "r²SCAN+rVV10 relaxation (70 atoms, 2×2×2 k-mesh, 4 steps): 79 s on 16 vCPUs (AMD EPYC).", "r²SCAN+rVV10 single point with band energies, 6 runs (2 atoms): from 4 s (6×6×6 k-mesh, bands at 45 k-points) to 5 s (35 k-points, bands at 3 k-points) on 4 vCPUs, summing to 26 s.", "r²SCAN+rVV10 single point with band energies (70 atoms, 1 k-point, bands at 1 k-point): 15 s on 16 vCPUs (AMD EPYC).", "The learned potential PET-MAD, first guess at the structure, which DFT may not use (2 atoms): 12 s on 4 vCPUs (AMD EPYC).", "The learned potential PET-MAD, relaxations of the shaken end members, with the choice of their supercell (70 atoms): 40 s on 4 vCPUs (AMD EPYC).", "HSE06 single point with band energies, 4 runs (2 atoms, bands at 3 k-points): from 5 s (35 k-points) to 7 s (5×5×5 k-mesh) on 16 vCPUs (AMD EPYC), summing to 25 s.", "icet and the learned potential PET-MAD, search for a special quasirandom structure, and its relaxation to start DFT from (70 atoms): 32 s on 4 vCPUs (AMD EPYC).", "r²SCAN+rVV10+SOC single point with band energies, 2 runs (2 atoms, 35 k-points, bands at 3 k-points): 5 to 6 s each on 4 vCPUs (AMD EPYC).", "HSE06 single point with unfolded bands (70 atoms, 1 k-point, bands at 1 k-point): 8.5 min on 16 vCPUs (AMD EPYC).", "Together these used 3.0 vCPU-hours.", "Its runs, timed or not, include those on its pure end members."]}}